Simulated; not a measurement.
{"formula": "MgZnSe2", "space_group": "P-4m2", "property": "barrier to an ion's migration", "of": {"ion": "Mg", "charge": 2, "mechanism": "vacancy", "path": "the easiest"}, "method": {"name": "HSE06 in a supercell, on paths from nudged elastic bands in the learned potential PET-MAD", "program": "The DFT code, with UPET 0.3.1 and ASE 3.30 for the paths", "known_error": "In our tests on 21 barriers of charged defects in insulators, nearly all of them vacancies, HSE06 missed the measured one by 0.16 eV on average and was too low in 17, where r²SCAN missed by 0.13 eV."}, "notes": ["The barrier is the least energy, above the lowest form of one isolated vacancy, at which the hops that were found join into an endless path. The energy to make the vacancy, its binding to other defects, and zero-point motion are left out.", "The potential's own values and the size corrections come from structures that the learned potential PET-MAD relaxed and DFT didn't. The potential was trained on r²SCAN, and has no notion of charge.", "Each energy has its own size correction, for the strain between the defect and its periodic copies, which the potential finds in a cell of 256 atoms.", "HSE06 samples the supercell's whole zone with one special k-point.", "The search follows a limited number of forms and hops, and can miss a lower path.", "Fixed settings of the search for hops, unless a run says otherwise: BFGS relaxes the defect's forms to 0.015 eV/Å or for 150 steps, whichever comes first. A band starts with 5 to 9 images between its ends, and has springs of 1 eV/Å² and the improved tangent. FIRE moves it to 0.3 eV/Å or for 25 steps, and then, with its top image climbing and looser limits for the others, to 0.04 eV/Å or for 80 steps. A band that passes a resting place is split there. A top image that hasn't settled is then moved on its own, by BFGS. A hop is given up if its ends relax to other places, if over 0.12 eV/Å is left on its top image, or if an atom jumps over 2.2 Å between images. In a larger cell BFGS relaxes each form and saddle to 0.01 eV/Å or for 110 steps, with a saddle kept from moving along its band. Any band still running 120 minutes into the search is stopped, and so is any relaxation at 180 minutes.", "Fixed settings of DFT's correction of a hop: it takes up to 10 quasi-Newton steps, which start from the potential's force constants and move no atom over 0.2 Å. They end once the next is predicted to change the energy by under 0.02 eV, or 0.06 after the last that is allowed, and that change is added. A saddle whose first forces reach 0.15 eV/Å (rms) is also tested by a step off it, if any step is left. HSE06 takes its own such steps after the semilocal functional's, from that one's geometry and force constants wherever it has settled the cell.", "The remaining notes are on the crystal's structure and ground state.", "The gap in r²SCAN+rVV10 is typically 20 to 30% too narrow, by our tests."], "caution": "The crystal's structure or ground state is in some doubt; see the notes after the results.", "structure": {"cell": {"a": 4.08, "c": 5.817}, "sites": [["Mg", "1a", 0, 0, 0], ["Zn", "1c", 0.5, 0.5, 0.5], ["Se", "2g", 0, 0.5, 0.2629]], "relaxed_in": "r²SCAN+rVV10", "starting_structure": "an ordered model of a disordered alloy, made by putting other elements into a structure from the Materials Project or the Crystallography Open Database and relaxing it with the learned potential PET-OMat"}, "values": {"barrier_eV": 0.72, "path_crosses_the_crystal": "in the ab plane", "hops_calculated_in_DFT": [{"between": "two Mg sites", "length_Å": 4.08, "direction": "along a", "saddle_above_the_lowest_form_eV": 0.72}], "neighbours_of_the_moving_ion": {"at_the_limiting_saddle": "3 Se at 2.46 to 2.63 Å, 2 more Se at 3.13 Å and 2 Zn at 3.19 Å", "nearest_other_atom_there": "Se at 3.57 Å", "nearest_Se_there_had_they_not_moved": "2.31 to 2.70 Å", "nearest_Se_when_it_is_on_its_lattice_site": "4 at 2.55 Å"}, "size_correction_in_the_barrier_eV": -0.01, "by_the_learned_potential_alone": {"barrier_eV": 0.74, "energies_along_the_limiting_hop_without_size_correction_eV": [0.0, 0.25, 0.64, 0.74, 0.73, 0.74, 0.61, 0.22, 0.0], "limiting_hop_bows_by_Å": 0.9}}, "ground_state": {"method": "r²SCAN+rVV10", "program": "dft", "energy_above_hull_meV_per_atom": 30, "magnetic_order": "none"}, "notes_on_the_results": {"notes": ["The supercell has 64 atoms and repeats every 11.6 Å, with the crystal's lattice held. The vacancy is made by removing Mg²⁺, against a uniform background charge, so no polaron goes with it. The lattice is r²SCAN+rVV10's, and HSE06's own could give another barrier. Nothing is added to HSE06 for the dispersion forces that the ground state's method has. The potential has no notion of charge, so its own energies may be those of another charge.", "For comparison, r²SCAN+rVV10 by the DFT code puts the limiting saddle 0.71 eV above the same form of the vacancy, with the same correction for the cell's size, where HSE06 has 0.72. The semilocal functional's forces were already small for the vacancy, which it left as the potential had relaxed it.", "On the vacancy as the potential had relaxed it, HSE06 found forces of 0.11 eV/Å (rms), and took 1 step, which moved atoms by up to 0.03 Å. On the saddle as r²SCAN+rVV10 had relaxed it, HSE06 found forces of 0.06 eV/Å (rms), so small that the gain from relaxing was only estimated.", "HSE06's barrier was sought only for the easiest path. In the semilocal functional, the easiest path takes 0.71 eV, and joining hops into one network in all three directions takes 1.46 eV, by a calculation that rests partly on structures which only the potential relaxed. The search tries no hop longer than 6.3 Å, and the 1.46 eV hop is nearly that long, so it may have missed a lower path. The 1.46 eV is by Mg's own sites alone, and a path by way of Zn's is probably lower.", "In the supercell the potential has 0.74 eV for the saddle that limits its own easiest path, and on the same structures, with no atom moved, a second potential, PET-OMat, has 0.66 eV.", "The remaining notes are on the crystal's structure and ground state.", "Another structure of this formula, one from Alexandria in space group Pna2_1, lies 6 meV per atom below the crystal."]}, "run_times": {"this_property": ["HSE06 single point, 4 runs: from 8 s (4 atoms, 64 k-points) to 85 s (63 atoms, 1 k-point, charged cell) on 16 vCPUs (AMD EPYC), summing to 4.2 min.", "r²SCAN+rVV10 single point, 4 runs: from 4 s (4 atoms, 64 k-points) to 38 s (63 atoms, 1 k-point, charged cell) on 4 vCPUs (AMD EPYC), summing to 1.7 min.", "The learned potential PET-MAD, relaxations and nudged elastic bands for a vacancy's hops (63 atoms, at least 3 paths, minima and saddles relaxed again with 255 atoms): 92 s on 16 vCPUs (Intel Xeon).", "The learned potential PET-MAD, finite-difference Hessian to precondition DFT's steps, 2 runs (63 atoms): 40 to 44 s each on 4 vCPUs (Intel Xeon).", "Together these used 1.7 vCPU-hours."]}}